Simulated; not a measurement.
{"formula": "KMnCl3·2H2O", "space_group": "P-1", "property": "dielectric response", "method": {"name": "r²SCAN+U (U = 1.7 eV on Mn) finite displacements for the vibrations and the Born charges, by forces and Berry phases, and HSE06 perturbation theory for the electronic permittivity, at 0 K, in its magnetic order", "program": "dft", "known_error": "In our tests of this method on magnetic insulators in which HSE06 gave a value, most of them with a U, the electronic permittivity was typically 5% from the measured one (12 crystals, whose mean errors reached 10%), and the static one typically 7% (15, many measured at room temperature, whose mean errors reached 21%), but no tested crystal was molecular or hydrogen-bonded."}, "notes": ["Perturbation theory here doesn't take r²SCAN with spin, so the electronic permittivity is HSE06's, on the same structure.", "Harmonic stretches of bonds to H lie several per cent above the real ones.", "Any group that turns in the real crystal, and would add to the static permittivity, is held here in one orientation.", "The indices and the reflectance, at normal incidence, hold well below the gap and above the vibrations, and the polarisability is by Clausius and Mossotti's relation. A single permittivity is a mean over directions, and the single index and the reflectance follow from the mean electronic permittivity. The principal indices are listed lowest first, and the birefringence is their spread.", "Tensors have x along a and y in the plane of a and b, and a Born tensor is that of the atom at its site's listed position, with a row for each direction of the field. An element's sites are numbered in the structure's order.", "The listed frequencies are harmonic, at Γ and transverse, with each degenerate set given once. Stability away from Γ wasn't calculated.", "The remaining notes are on the crystal's structure and ground state.", "In our tests on five chlorides and bromides, the gap in r²SCAN with a U was up to 1.5 eV too narrow.", "r²SCAN+U can choose the wrong magnetic order, or give one to a crystal that really has none."], "caution": "The crystal's structure or ground state is in some doubt; see the notes after the results.", "values": {"static_permittivity": 6.25, "electronic_permittivity": 2.53, "ionic_permittivity": 3.72, "refractive_index": 1.59, "principal_refractive_indices": [1.548, 1.597, 1.629], "birefringence": 0.081, "reflectance_below_the_gap": 0.052, "electronic_polarisability_Å3_per_formula_unit": 14.2, "static_permittivity_tensor": [[5.97, 0.32, 0.55], [0.32, 6.97, 0.69], [0.55, 0.69, 5.81]], "electronic_permittivity_tensor": [[2.58, -0.07, 0.08], [-0.07, 2.46, 0.05], [0.08, 0.05, 2.55]], "born_charges_e": [{"site": "K", "mean": 1.19, "tensor": [[1.18, 0.02, 0.02], [0.02, 1.21, -0.03], [-0.01, -0.02, 1.19]]}, {"site": "Mn", "mean": 2.23, "tensor": [[2.31, -0.02, 0.15], [-0.06, 2.17, 0.19], [0.13, 0.12, 2.22]]}, {"site": "O1", "mean": -1.16, "tensor": [[-1.33, 0, 0.12], [0.01, -1.05, 0.29], [0.03, 0.25, -1.11]]}, {"site": "O2", "mean": -1.18, "tensor": [[-1.24, -0.15, 0.02], [-0.1, -0.94, 0], [0.01, 0.04, -1.36]]}, {"site": "H1", "mean": 0.58, "tensor": [[1.11, -0.18, 0.01], [-0.17, 0.37, 0.01], [0.02, 0.01, 0.27]]}, {"site": "H2", "mean": 0.57, "tensor": [[0.3, -0.01, 0.04], [-0.03, 0.61, -0.34], [0.09, -0.29, 0.81]]}, {"site": "H3", "mean": 0.57, "tensor": [[1.0, -0.07, 0.08], [-0.07, 0.41, 0], [0.07, -0.02, 0.3]]}, {"site": "H4", "mean": 0.62, "tensor": [[0.29, 0.02, 0.04], [0.03, 0.37, 0.2], [0.1, 0.21, 1.19]]}, {"site": "Cl1", "mean": -1.14, "tensor": [[-1.42, 0.14, -0.26], [0.14, -0.91, 0.07], [-0.26, 0.07, -1.08]]}, {"site": "Cl2", "mean": -1.13, "tensor": [[-1.31, 0.15, -0.23], [0.16, -1.03, -0.19], [-0.22, -0.17, -1.07]]}, {"site": "Cl3", "mean": -1.16, "tensor": [[-0.89, 0.09, 0.02], [0.07, -1.22, -0.18], [0.05, -0.2, -1.37]]}], "infrared_active_frequencies_cm-1": [65, 67, 76, 95, 108, 126, 131, 145, 148, 160, 171, 180, 196, 201, 223, 229, 310, 345, 422, 479, 558, 616, 655, 684, 1630, 1645, 3470, 3518, 3538, 3560], "permittivity_that_each_adds": [0.13, 0.35, 0.51, 0.27, 0.26, 0.05, 0.32, 0.24, 0.36, 0.07, 0.05, 0.03, 0.07, 0.11, 0.2, 0.36, 0.01, 0.05, 0.04, 0.05, 0.05, 0.03, 0.06, 0.01, 0.01, 0.0, 0.01, 0.0, 0.01, 0.0], "other_optical_frequencies_cm-1": [40, 61, 69, 77, 79, 87, 107, 112, 125, 126, 139, 147, 161, 168, 185, 192, 206, 225, 241, 321, 355, 474, 531, 586, 620, 666, 710, 1640, 1645, 3463, 3508, 3539, 3557], "highest_polar_longitudinal_frequency_cm-1": 3581}, "structure": {"cell": {"a": 6.412, "b": 6.916, "c": 9.269, "alpha": 69.12, "beta": 88.93, "gamma": 67.57}, "sites": [["K", "2i", 0.0824, 0.1414, 0.1967], ["Mn", "2i", 0.3792, 0.4673, 0.3248], ["O", "2i", 0.267, 0.2149, 0.4808], ["O", "2i", 0.4691, 0.7384, 0.166], ["H", "2i", 0.1056, 0.2653, 0.4927], ["H", "2i", 0.3452, 0.0938, 0.5805], ["H", "2i", 0.3753, 0.2775, 0.8131], ["H", "2i", 0.4537, 0.7529, 0.0573], ["Cl", "2i", 0.0027, 0.3442, 0.8341], ["Cl", "2i", 0.243, 0.7037, 0.4978], ["Cl", "2i", 0.4404, 0.7993, 0.812]], "relaxed_in": "r²SCAN+U (U = 1.7 eV on Mn)", "starting_structure": "a measured one from the Crystallography Open Database"}, "ground_state": {"method": "r²SCAN+U", "program": "dft", "energy_above_hull_meV_per_atom": 0, "magnetic_order": "ferromagnetic", "kind_of_order_is_decided_in_this_method": false}, "notes_on_the_results": {"notes": ["Of the 3.72 that the ions add to the mean permittivity, 0.51 comes from the vibration at 76 cm⁻¹ (kinetic energy 57% Cl and 34% K), 0.36 from that at 148 cm⁻¹ (56% Cl, 17% O, 15% Mn and 10% K) and 0.36 from that at 229 cm⁻¹ (61% Cl, 19% Mn and 18% O). The lowest vibration that adds 0.1 or more is at 65 cm⁻¹ (42% K and 40% Cl), and adds 0.13. The polar vibrations' mean frequency, weighted by what each adds and taken over inverse squares, is 108 cm⁻¹.", "The lowest optical vibration's kinetic energy is 50% Cl, 30% K and 11% Mn, and the highest one's 93% H.", "The structure's symmetry forbids piezoelectricity.", "For comparison, the crystal was relaxed again and calculated wholly in PBEsol, with a U of 3.9 eV on Mn. Its volume there is 1.4% smaller. Its gap on the k-mesh is then 3.95 eV. That gives a mean electronic permittivity of 2.74 and a static one of 6.58, with the lowest vibration at 40 cm⁻¹. That relaxation, and any run in PBEsol with phonons or Berry phases, count in this record's times, but not in its values.", "The remaining notes are on the crystal's structure and ground state.", "The magnetic order is undecided, since the lowest states are too close to rank with confidence.", "The gap depends on the order: in r²SCAN+U and on the same k-points, another state, with opposed spins and no net moment, has a gap that is 0.22 eV wider."]}, "run_times": {"this_property": ["r²SCAN+U finite-difference Γ-point phonons with their ground state (22 atoms, 36 k-points, spin-polarised): 10 min on 16 vCPUs (AMD EPYC).", "r²SCAN+U single point with Berry-phase polarisation, 67 runs (22 atoms, 48 k-points, spin-polarised): 12 to 28 s each on 16 vCPUs (AMD EPYC), summing to 19 min.", "HSE06 single point (22 atoms, 12 k-points, spin-polarised): 25 s on 16 vCPUs (AMD EPYC).", "HSE06 DFPT permittivity and Born charges with their ground state (22 atoms, 12 k-points, further k-points of its own for the field's response, spin-polarised): 3.2 min on 32 vCPUs (AMD EPYC).", "PBEsol+U single point, 2 runs (22 atoms, spin-polarised): 9 s (36 k-points) and 18 s (120 k-points) on 16 vCPUs (AMD EPYC).", "PBEsol+U relaxation (22 atoms, 36 k-points, spin-polarised, 6 steps): 16 s on 16 vCPUs (AMD EPYC).", "PBEsol+U single point with band energies, 2 runs (22 atoms, 120 k-points, spin-polarised): 23 s (bands at 22 k-points) and 26 s (bands at 130 k-points) on 16 vCPUs (AMD EPYC).", "PBEsol+U DFPT Γ-point phonons, permittivity and Born charges with their ground state (22 atoms, 36 k-points, further k-points of its own for the field's response, spin-polarised): 99 s on 16 vCPUs (AMD EPYC).", "Together these used 10 vCPU-hours."]}}